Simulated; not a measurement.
{"material": "Os(0001) on BeAl₂O₄(100) (olivine structure)", "family": "metal films on oxides and halides", "design": {"metal": "Os(0001)", "substrate": "BeAl2O4(100)"}, "interface": "Os(0001) on BeAl₂O₄(100) (olivine structure)", "metal_structure": "hcp", "model": "A clean film on a clean face, at 0 K. It is strained to a common cell with at least six of its atoms to a layer, and never to a smaller one or a multiple of that, even where the two lattices match, so it usually meets the face at many different sites. The work of adhesion is the work to part them, or twice the metal's surface energy if that is less. The contact angle follows from it by the Young–Dupré equation.", "method": "r²SCAN+rVV10 with PAW at 450 eV, in the DFT code. The learned potential PET-MAD searched for the face's reconstruction and the film's placing, and DFT relaxed the lowest that it found, with the ceramic's lower half held and the film's outer layers rigid. There is no dipole correction. Each material's crystal and surface energy, and an insulator's band edges, were calculated once beforehand, and aren't among this design's timed runs.", "check_against_measurements": {"summary": "The work of adhesion was compared with published wetting, mostly read at second hand (Harding 1970, Ogino 1973, Li 1992, Gladkikh 2015, and others). Nearly all is of liquid drops, whose works were divided by 0.78, the median ratio of the liquids' measured tensions to the calculated surface energies. On 46 pairs, changes were 0.73 J/m² off, against 0.84 for predicting none, but changes of substrate alone were no better than predicting none, and Fe, Co and Ni on silica came out about 1 J/m² too low. So the least change is supported only for a change of metal. A single contact angle, fitted to all pairs, does better, at 0.60. Pairs that reacted in the laboratory were left out, though some are allowed here, such as Ti on MgO. The angle was not scored, and the height and the barrier are unchecked. Three pairs that were found later, on Y₂O₃ and BaTiO₃, were missed by 0.4 to 0.6 J/m², and leave those figures nearly as they are. Only 16 of the listed crystals were compared, so the rest are unchecked, as are films of Sb, Bi and compounds.", "properties": {"work of adhesion": {"bar": "missed, with an error in a change of 0.73 J/m² where at most 0.45 was allowed, and 73% of signs right where 80% were needed", "least_change_taken_as_resolved": "0.8 J/m²"}}, "failed": {"a work of adhesion's change between two substrates": "an error in a change of 0.68 J/m², against a bar of 0.45 and 0.60 for predicting no change"}}, "work_of_adhesion_J_per_m2": 1.66, "work_to_part_J_per_m2": 1.66, "work_to_part_before_sides_relax_J_per_m2": 2.27, "work_to_part_by_PET_MAD_J_per_m2": 1.07, "given_back_as_sides_relax_J_per_m2": {"film": 0.13, "ceramic": 0.48}, "contact_angle_degrees": 123, "metal_surface_energy_J_per_m2": 3.64, "ceramic_surface_energy_mean_of_both_faces_J_per_m2": 2.44, "first_layer_above_highest_ceramic_atom_angstrom": 2.11, "first_layer_to_nearest_ceramic_atom": {"Os–Al": {"least_angstrom": 2.4, "mean_angstrom": 2.93, "film_atoms": 11, "film_atoms_near_the_least": 6, "near_means_within_angstrom": 0.35}, "Os–O": {"least_angstrom": 2.22, "mean_angstrom": 2.82, "film_atoms": 11, "film_atoms_near_the_least": 3, "near_means_within_angstrom": 0.35}, "Os–Be": {"least_angstrom": 3.13, "mean_angstrom": 3.64, "film_atoms": 11, "film_atoms_near_the_least": 5, "near_means_within_angstrom": 0.35}}, "in_the_top_angstrom_of_a_cell_of_the_bare_face": "4 O, 1 Al and 1 Be", "area_angstrom2": 72.4, "film_principal_strains": [0.0665, -0.0444], "angle_as_laid_between_film_shortest_in_plane_bond_and_face_shortest_repeat_degrees": 10.0, "k_mesh": [4, 3, 1], "electron_barrier_with_HSE06_edges_eV": 5.32, "ceramic_HSE06_gap_on_its_mesh_eV": 8.39, "barrier_range_over_the_middle_atoms_eV": 0.54, "barrier_definition": "The bulk's HSE06 conduction edge, lined up on the electrostatic potential at the slab's middle atoms, less the slab's r²SCAN+rVV10 Fermi level. The range is the span of those atoms' line-ups. That span is between single sites of a thin, relaxed slab, and isn't the mean's error. In 173 test designs the innermost atoms alone moved the mean by at most about 0.25 eV.", "bulk_HSE06_and_r2SCAN_edges_seconds_on_16_CPUs": 66, "crystals": ["BeAl₂O₄ is indexed in Pnma, with a = 9.386 Å, b = 5.464 Å, c = 4.415 Å, as DFT relaxed it. It started from the Crystallography Open Database's entry 9005861, which PET-MAD relaxed first."], "structure_relaxed_by_PET_MAD": {"cell_angstrom": [[-5.464, 4.415, 0.0], [-5.464, -8.831, 0.0], [0.0, 0.0, 27.818]], "elements": ["Al", "Al", "Al", "O", "O", "O", "O", "O", "O", "Be", "Be", "Be", "O", "O", "O", "O", "O", "O", "Al", "Al", "Al", "Al", "Al", "Al", "O", "O", "O", "O", "O", "O", "Be", "Be", "Be", "O", "O", "O", "O", "O", "O", "Al", "Al", "Al", "Al", "Al", "Al", "O", "O", "O", "O", "O", "O", "Be", "Be", "Be", "O", "O", "O", "O", "O", "O", "Al", "Al", "Al", "Al", "Al", "Al", "O", "O", "O", "O", "O", "O", "Be", "Be", "Be", "O", "O", "O", "O", "O", "O", "Al", "Al", "Al", "Os", "Os", "Os", "Os", "Os", "Os", "Os", "Os", "Os", "Os", "Os", "Os", "Os", "Os", "Os", "Os", "Os", "Os", "Os", "Os", "Os", "Os", "Os", "Os", "Os", "Os", "Os", "Os", "Os", "Os", "Os", "Os", "Os", "Os", "Os", "Os", "Os", "Os", "Os", "Os", "Os", "Os", "Os", "Os"], "positions_angstrom": [[-4.1, -4.686, 5.519], [-9.564, -4.686, 5.519], [-4.1, -0.27, 5.519], [-5.548, -1.085, 5.5], [-5.548, -5.501, 5.5], [-5.548, 3.33, 5.5], [-8.115, -1.085, 5.5], [-8.115, -5.5, 5.5], [-2.651, -1.085, 5.5], [-6.831, -0.331, 6.069], [-6.831, -4.747, 6.069], [-1.367, -0.331, 6.069], [-6.831, -3.246, 6.333], [-6.831, -7.661, 6.333], [-6.831, 1.17, 6.333], [-9.563, -3.266, 6.449], [-4.099, 1.15, 6.449], [-4.099, -3.266, 6.449], [-5.534, -2.237, 7.04], [-5.534, -6.652, 7.04], [-5.534, 2.179, 7.04], [-8.128, -2.237, 7.04], [-8.128, -6.652, 7.04], [-2.664, -2.237, 7.04], [-6.831, -1.093, 7.7], [-6.831, -5.509, 7.7], [-1.367, -1.093, 7.7], [-4.099, -5.653, 7.851], [-4.099, 3.178, 7.851], [-4.099, -1.238, 7.851], [-9.563, -4.114, 8.078], [-4.099, 0.302, 8.078], [-4.099, -4.114, 8.078], [-5.369, -7.742, 8.639], [-5.369, 1.089, 8.639], [-5.369, -3.327, 8.639], [-8.293, -3.327, 8.64], [-2.829, 1.089, 8.64], [-2.829, -3.327, 8.64], [-6.83, -4.392, 9.202], [-1.366, 0.024, 9.202], [-6.83, 0.024, 9.202], [-4.102, -6.589, 9.662], [-4.101, 2.242, 9.664], [-4.108, -2.19, 9.644], [-5.539, -1.119, 10.22], [-5.56, -5.534, 10.201], [-5.567, 3.296, 10.213], [-8.108, -1.126, 10.212], [-8.12, -5.531, 10.202], [-2.643, -1.134, 10.189], [-6.824, -1.902, 10.83], [-6.842, -6.312, 10.836], [-1.362, -1.926, 10.826], [-6.843, -3.457, 10.938], [-1.392, 0.961, 10.978], [-6.818, 0.942, 10.933], [-9.615, -3.258, 11.194], [-4.058, 1.158, 11.213], [-4.078, -3.28, 11.145], [-5.408, -4.416, 11.777], [-10.922, -4.419, 11.813], [-5.429, 0.008, 11.83], [-8.27, -4.419, 11.775], [-2.794, -0.061, 11.706], [-2.767, -4.437, 11.809], [-6.831, -1.106, 12.379], [-6.838, -5.485, 12.336], [-1.401, -1.059, 12.383], [-4.104, -5.428, 12.559], [-9.603, -5.381, 12.526], [-4.079, -0.964, 12.568], [-9.584, -2.527, 12.774], [-4.126, 1.954, 12.79], [-4.076, -2.505, 12.707], [-5.479, -7.645, 13.465], [-5.439, 1.203, 13.307], [-5.376, -3.252, 13.278], [-8.288, -3.317, 13.346], [-2.852, 1.417, 13.645], [-2.751, -3.255, 13.295], [-6.836, -2.367, 13.598], [-6.803, -6.515, 13.72], [-6.848, 2.163, 13.672], [-11.761, -0.629, 15.872], [-9.262, -1.402, 15.921], [-12.249, 2.289, 16.029], [-13.814, -2.75, 15.79], [-11.193, -3.445, 15.793], [-14.171, 0.26, 15.835], [-15.747, -4.686, 15.899], [-13.254, -5.431, 15.889], [-16.233, -1.814, 15.895], [-15.321, -7.52, 15.894], [-12.799, -8.319, 15.905], [-13.292, -1.099, 17.934], [-10.81, -1.895, 17.956], [-13.803, 1.703, 18.013], [-15.258, -3.11, 17.976], [-12.756, -3.852, 17.936], [-10.279, -4.668, 17.934], [-17.233, -5.012, 18.03], [-14.785, -5.919, 17.978], [-12.288, -6.699, 17.968], [-11.292, 0.913, 18.039], [-14.279, -8.703, 18.0], [-11.781, -0.658, 20.163], [-9.297, -1.46, 20.163], [-12.277, 2.152, 20.163], [-13.768, -2.665, 20.163], [-11.284, -3.467, 20.163], [-14.264, 0.145, 20.163], [-15.754, -4.672, 20.163], [-13.271, -5.474, 20.163], [-16.251, -1.862, 20.163], [-15.258, -7.482, 20.163], [-12.774, -8.284, 20.163], [-13.271, -1.059, 22.318], [-10.787, -1.862, 22.318], [-13.768, 1.751, 22.318], [-15.258, -3.066, 22.318], [-12.774, -3.869, 22.318], [-10.29, -4.672, 22.318], [-17.245, -5.073, 22.318], [-14.761, -5.876, 22.318], [-12.277, -6.679, 22.318], [-11.284, 0.948, 22.318], [-14.264, -8.686, 22.318]]}, "structure_relaxed_by_DFT": {"cell_angstrom": [[-5.464, 4.415, 0.0], [-5.464, -8.831, 0.0], [0.0, 0.0, 27.818]], "elements": ["Al", "Al", "Al", "O", "O", "O", "O", "O", "O", "Be", "Be", "Be", "O", "O", "O", "O", "O", "O", "Al", "Al", "Al", "Al", "Al", "Al", "O", "O", "O", "O", "O", "O", "Be", "Be", "Be", "O", "O", "O", "O", "O", "O", "Al", "Al", "Al", "Al", "Al", "Al", "O", "O", "O", "O", "O", "O", "Be", "Be", "Be", "O", "O", "O", "O", "O", "O", "Al", "Al", "Al", "Al", "Al", "Al", "O", "O", "O", "O", "O", "O", "Be", "Be", "Be", "O", "O", "O", "O", "O", "O", "Al", "Al", "Al", "Os", "Os", "Os", "Os", "Os", "Os", "Os", "Os", "Os", "Os", "Os", "Os", "Os", "Os", "Os", "Os", "Os", "Os", "Os", "Os", "Os", "Os", "Os", "Os", "Os", "Os", "Os", "Os", "Os", "Os", "Os", "Os", "Os", "Os", "Os", "Os", "Os", "Os", "Os", "Os", "Os", "Os", "Os", "Os"], "positions_angstrom": [[-4.1, -4.686, 5.519], [-9.564, -4.686, 5.519], [-4.1, -0.27, 5.519], [-5.548, -1.085, 5.5], [-5.548, -5.501, 5.5], [-5.548, 3.33, 5.5], [-8.115, -1.085, 5.5], [-8.115, -5.5, 5.5], [-2.651, -1.085, 5.5], [-6.831, -0.331, 6.069], [-6.831, -4.747, 6.069], [-1.367, -0.331, 6.069], [-6.831, -3.246, 6.333], [-6.831, -7.661, 6.333], [-6.831, 1.17, 6.333], [-9.563, -3.266, 6.449], [-4.099, 1.15, 6.449], [-4.099, -3.266, 6.449], [-5.534, -2.237, 7.04], [-5.534, -6.652, 7.04], [-5.534, 2.179, 7.04], [-8.128, -2.237, 7.04], [-8.128, -6.652, 7.04], [-2.664, -2.237, 7.04], [-6.831, -1.093, 7.7], [-6.831, -5.509, 7.7], [-1.367, -1.093, 7.7], [-4.099, -5.653, 7.851], [-4.099, 3.178, 7.851], [-4.099, -1.238, 7.851], [-9.563, -4.114, 8.078], [-4.099, 0.302, 8.078], [-4.099, -4.114, 8.078], [-5.369, -7.742, 8.639], [-5.369, 1.089, 8.639], [-5.369, -3.327, 8.639], [-8.293, -3.327, 8.64], [-2.829, 1.089, 8.64], [-2.829, -3.327, 8.64], [-6.83, -4.392, 9.202], [-1.366, 0.024, 9.202], [-6.83, 0.024, 9.202], [-4.096, -6.591, 9.64], [-4.102, 2.24, 9.643], [-4.095, -2.184, 9.634], [-5.531, -1.123, 10.212], [-5.543, -5.534, 10.202], [-5.56, 3.296, 10.203], [-8.102, -1.129, 10.206], [-8.113, -5.534, 10.196], [-2.645, -1.123, 10.199], [-6.814, -1.909, 10.815], [-6.828, -6.313, 10.819], [-1.364, -1.92, 10.811], [-6.828, -3.459, 10.949], [-1.381, 0.964, 10.967], [-6.812, 0.941, 10.941], [-9.593, -3.266, 11.181], [-4.072, 1.148, 11.198], [-4.063, -3.286, 11.158], [-5.392, -4.429, 11.776], [-10.913, -4.425, 11.793], [-5.417, -0.017, 11.805], [-8.262, -4.44, 11.761], [-2.778, -0.028, 11.748], [-2.75, -4.459, 11.798], [-6.815, -1.131, 12.347], [-6.824, -5.481, 12.314], [-1.386, -1.075, 12.346], [-4.085, -5.444, 12.561], [-9.599, -5.4, 12.51], [-4.067, -0.98, 12.561], [-9.58, -2.55, 12.738], [-4.115, 1.932, 12.742], [-4.049, -2.517, 12.693], [-5.476, -7.667, 13.391], [-5.418, 1.179, 13.331], [-5.333, -3.254, 13.305], [-8.287, -3.349, 13.343], [-2.815, 1.346, 13.501], [-2.72, -3.302, 13.303], [-6.827, -2.382, 13.568], [-6.795, -6.541, 13.663], [-6.839, 2.164, 13.622], [-11.782, -0.663, 15.766], [-9.302, -1.419, 15.798], [-12.295, 2.334, 15.948], [-13.819, -2.776, 15.698], [-11.227, -3.457, 15.72], [-14.193, 0.277, 15.708], [-15.774, -4.624, 15.773], [-13.263, -5.405, 15.779], [-16.247, -1.823, 15.786], [-15.412, -7.557, 15.73], [-12.856, -8.288, 15.779], [-13.306, -1.073, 17.815], [-10.84, -1.869, 17.839], [-13.823, 1.712, 17.875], [-15.281, -3.072, 17.852], [-12.789, -3.861, 17.828], [-10.304, -4.688, 17.807], [-17.259, -4.98, 17.883], [-14.817, -5.904, 17.821], [-12.316, -6.658, 17.822], [-11.327, 0.917, 17.894], [-14.311, -8.674, 17.833], [-11.802, -0.633, 19.98], [-9.318, -1.436, 19.98], [-12.299, 2.177, 19.98], [-13.789, -2.64, 19.98], [-11.305, -3.442, 19.98], [-14.286, 0.17, 19.98], [-15.776, -4.647, 19.98], [-13.292, -5.45, 19.98], [-16.273, -1.837, 19.98], [-15.279, -7.457, 19.98], [-12.796, -8.259, 19.98], [-13.292, -1.034, 22.135], [-10.809, -1.837, 22.135], [-13.789, 1.776, 22.135], [-15.279, -3.041, 22.135], [-12.796, -3.844, 22.135], [-10.312, -4.647, 22.135], [-17.266, -5.048, 22.135], [-14.782, -5.851, 22.135], [-12.299, -6.654, 22.135], [-11.306, 0.973, 22.135], [-14.286, -8.661, 22.135]]}, "notes_on_the_results": {"warnings": ["The ceramic's top, from which the height is taken, is at its highest Al, and 0.32 Å above the bare face's. Of the atoms in its outer 1 Å, 3 of 3 Al have risen by 0.25 to 0.34 Å and 1 of 12 O has risen by 0.16 Å. The rest have kept their heights within 0.1 Å."]}, "run_times": ["search of a film's placings with PET-MAD (128 atoms): 138 s on 16 vCPUs (AMD EPYC).", "r²SCAN+rVV10 relaxation of a slab, 5 runs (44 to 128 atoms): 55 to 330 s each on 16 vCPUs (AMD EPYC, Intel Xeon).", "r²SCAN+rVV10 levels of a slab (128 atoms): 120 s on 16 vCPUs (Intel Xeon)."]}